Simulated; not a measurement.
{"formula": "Th3Si2", "space_group": "P4/mbm", "property": "optical response and colour of a metal", "method": {"name": "r²SCAN", "program": "dft", "known_error": "In our tests on 21 metals, its reflectance near 633 nm missed the measured one by 4 percentage points in the median, but by 19 to 28 in copper, TiN and AuAl₂, and in an earlier test by 38 in VN."}, "notes": ["The spectrum is that of independent particles, without local fields or spin–orbit coupling. The free electrons' damping isn't calculated, but taken as 0.1 eV. The transitions between bands are smeared by 0.1 eV, and their lifetimes, which would smooth peaks and dips, are left out.", "A reflectance is a flat surface's at normal incidence, and the colour is that of its mirror reflection in daylight. They and ε are means over polarisations. The film is free-standing and has that mean ε, and the sunlight is AM1.5G. The sphere is far smaller than the wavelength, and a value for a range is a mean over photon energy.", "The lowest plasmon is taken as the first energy at which ε₁ rises through zero with an ε₂ under 2, or under 5 if that zero is sharp. The strongest peak of energy loss can lie far higher. Over 8 eV ε₁ often grazes zero, so the plasmon can be many eV wide, and another zero could have counted. Its energy hasn't been tested against measurement."], "structure": {"cell": {"a": 7.856, "c": 4.167}, "sites": [["Th", "2a", 0, 0, 0], ["Th", "4h", 0.1807, 0.6807, 0.5], ["Si", "4g", 0.3877, 0.8877, 0]], "relaxed_in": "r²SCAN", "starting_structure": "a calculated one from the Materials Project"}, "values": {"unscreened_plasma_energy_of_free_electrons_eV": 3.27, "least_unscreened_plasma_energy_over_polarisations_eV": 2.73, "polarisation_of_plasmon_and_onset": "across c", "lowest_plasmon_eV": 14.7, "interband_onset_eV": null, "reflectance_percent": {"450 nm": 58, "550 nm": 62, "633 nm": 65, "650 nm": 65}, "permittivity_at_633_nm": {"ε1": -8.6, "ε2": 26}, "interband_ε2": {"0.5 eV": 78, "0.75 eV": 60, "1 eV": 43, "1.25 eV": 47, "1.5 eV": 40, "2 eV": 25, "3 eV": 13, "5 eV": 7.4}, "plasmonic_quality_−ε1/ε2_at_633_nm": 0.33, "colour_CIELAB": {"L*": 83, "a*": 0, "b*": 4, "C*": 4}, "sunlight_absorbed_by_an_opaque_piece_percent": 36, "daylight_through_a_10_nm_film_percent": 19, "width_of_hyperbolic_range_eV": 0.0, "absorption_of_a_small_sphere_in_water_um2_per_um3": {"400 to 700 nm": 15, "700 to 1350 nm": 3.6}, "mean_interband_ε2_from_800_to_2500_nm": 51}, "ground_state": {"method": "r²SCAN", "program": "dft", "energy_above_hull_meV_per_atom": 0, "magnetic_order": "none"}, "notes_on_the_results": {"notes": ["The free electrons' plasma energy is 3.27 eV (3.5 across c and 2.7 along c). The plasmon is given for light polarised across c, where the crystal conducts best. That polarisation's ε₁ first rises through zero at 1.00 eV, but with an ε₂ of 40 that is too damped to count as a plasmon. The lowest zero that is sharp, or has little loss, is the plasmon at 14.70 eV.", "Up to 8 eV, the mean ε₂ of the transitions between bands has a local peak of 9.2 at 6.6 eV. For light polarised across c, the ε₂ of the transitions between bands is already over 1 at 0.3 eV, the lowest energy that is looked at, so no onset is given. A clear window, in which it stays under 1 just above the plasmon, is looked for only where the plasmon lies under 5 eV.", "The absorption of a small sphere of it in water has no strong, clear peak between 0.5 and 5 eV, but rises to 59 μm² per μm³ by 5 eV. The sphere's plasmon needs ε₁ near −3.5 and a small ε₂.", "From 4.75 eV to 5.22 eV, ε₁ is negative for one polarisation and positive for another, and that is the widest of several such stretches. But to count as hyperbolic it has to be larger in size than ε₂ in both, and no such range is 0.05 eV wide. Within that stretch it comes nearest at 4.88 eV, where ε is −0.98 + 7.2i across c and 0.71 + 7.2i along c."]}, "run_times": {"this_property": ["r²SCAN single point with independent-particle optics (10 atoms, 224 k-points, 143 empty bands): 68 min on 4 vCPUs (Intel Xeon Platinum 8488C)."]}}